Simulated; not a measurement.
{"title": "Selective deposition: the packing of a layer of EtOH [ethanol] on amorphous Al₂O₃ with 7.2 OH per nm²", "series": [{"series": "Selective deposition: a layer of EtOH [ethanol] on each surface", "what_changes": "the surface"}, {"series": "Selective deposition: a layer of each inhibitor on amorphous Al₂O₃ with 7.2 OH per nm²", "what_changes": "the inhibitor"}], "layer": "a layer of C₂H₅O from EtOH, held by O–Al bonds, in place of some of the face's OH", "equation": "EtOH + OH* → C₂H₅O* + H₂O", "notation": "A star marks what is bound to the surface.", "method": {"slab": "The slab was cut from a glass that the learned potential PET-MAD-S 1.6 quenched from the melt, and that r²SCAN+rVV10 relaxed to zero stress. Its lower part is held, and carries three split water molecules. That potential placed the water, and annealed the slab, and r²SCAN+rVV10 then chose among several forms. For this record DFT relaxed all but the 52 held atoms of the slab's 111 (Al₃₆H₁₄O₆₁), in a periodic cell of 10.36 by 10.70 Å at 90° (1.11 nm²) that is 30 Å high.", "dft": "Plane-wave PAW DFT, with a cutoff of 540 eV (around which the plane waves fade out), the Γ point alone, Gaussian smearing of 0.01 eV and a dipole correction. Each gas is one molecule in a box, at the same cutoff. Structures were converged on r²SCAN+rVV10's own forces, nearly always to 0.04 eV/Å, and to 0.1 unless a doubt says otherwise, by our optimiser, in which a learned potential only chooses the next point. Each energy is then a single point with a search for lower electronic states, magnetic ones included. The values in HSE06-D3(BJ), optB88-vdW, rev-vdW-DF2 and ωB97M-V are such single points on r²SCAN+rVV10's structures, and not those methods' own minima or saddles.", "form": "Its form is the product of a first reaction on the clean face: condensation of its O–H with the face's O–H group.", "search": "Molecules were added one at a time, from 549 starts in all, which the potential PET-MAD (PET-MAD-S 1.6, learned from r²SCAN without spin), with D3(BJ) added, relaxed and ranked. In that search each took the lowest site that was left, and the earlier ones kept theirs, though DFT may have preferred other sites at each coverage. The best were also annealed from 450 K with a second learned potential. At each listed coverage DFT took a few steps from the best few of each search, and relaxed the lowest. A lower packing may exist."}, "known_errors": ["This method's transition states missed our check against measurements: r²SCAN+rVV10 put 18 of 19, mostly of small molecules on silicon and metals, lower against the gas than experiments do, and was off by 0.38 eV on average (76% of their mean size, or 3.7 decades in a rate at 250 °C), and rev-vdW-DF2 by 0.30 eV (59%). A second check judged r²SCAN+rVV10's mean errors by pass marks that we fixed beforehand. Its measurements are mostly of small molecules, and its desorptions mostly of weakly bound ones, near 200 K. The 55 free-energy barriers to desorption from metals were 22% off, mostly too high, which passes, but is no better than guessing one value for all (rev-vdW-DF2 was 30% off, mostly too low, and misses). Without Au and Ag r²SCAN+rVV10's error is 32%, which would miss. The 31 on bare oxides and graphite were 18% off, which passes (rev-vdW-DF2 was 29% off, and misses). The 20 prefactors of desorption were 1.5 decades off, mostly too high, which only just passes, but is no better than guessing one value for all. The 16 free-energy barriers to a first reaction on metals were 26% off, mostly too low, which misses (rev-vdW-DF2 was 26% off, mostly too low, and misses). The 14 free-energy barriers to a layer's decomposition on metals were 51% off, mostly too high, which misses, and is no better than guessing one value for all (rev-vdW-DF2 was 50% off, and misses). The worst was four times too high, in a perfect layer that left its fragments no free site, and 3 more layers gave no value. The 10 chances that a precursor reacts at a collision were 4.2 decades off, too high in 8, which misses, and is no better than guessing one value for all (rev-vdW-DF2 was 4.0 decades off, too high in 8, and misses). About half of those references are our estimates from the dose that saturates a face, whereas the calculation is for its best site. The 12 chances that H₂ or CH₄ reacts at a collision with a metal were 1.6 decades off, too high in 12, which passes (rev-vdW-DF2 was 1.0 decades off, too high in 10, and passes). The 43 full layers' densities were 27% off, which misses. On metals the outcome was right for 42 of 43 molecules that react on heating, and 18 of 27 that leave whole, which misses. Another 5 of its slowest cases hadn't ended. No rate was checked for a precursor of Mo, Ru or Hf, on a native oxide, or for any precursor on a layer.", "Of 30 random early layers that were searched again, twice as hard and from another seed, 28 (nine on conductors) were compared in r²SCAN+rVV10, as the other two had since been given another form. The full layer's count changed in 10 (36%), by one molecule in seven and by two in three, so its density is rough. At the same coverage the mean energy of adding moved by 0.05 eV on average (4% of its mean size), either way. The first molecule's moved by over 0.1 eV in five, and by 0.69 eV (32%) at most.", "This is one patch of 1.1 nm² of one glass, whose sites differ from each other and from other patches'.", "Every molecule takes one form, that of the first on the clean face, and counts only if it lies about as close to the face as that. Later reactions, such as further bonds to the face or cross-links, are left out, as are the barriers to adding each molecule. The cell holds a whole number of molecules, so the density comes in steps of 0.90 per nm². A real layer has disorder and gaps that so small a cell can't show.", "Energies are electronic ones, extrapolated to no smearing, with no zero-point, thermal or entropy terms and no spin–orbit coupling. They hold for this slab and coverage, and the slab's size wasn't varied for this case.", "These are calculated steps on ideal slabs, and no forecast of whether or where a film grows, even where the methods agree. A rule that we built on such steps called 22 of 50 published cases of selective deposition rightly (44%), where always saying “no selectivity” gets 25.", "The Al₂O₃ slab isn't in its lowest form. The values here count from the slab as it was prepared, unless they say otherwise."], "coverages": {"about": "An energy of adding is the equation's, for each molecule that was added since the row before, and is negative where that is favourable. Heights are those of each molecule's top atom above the clean face's four highest heavy atoms. The hidden share and the widest opening (a circle's diameter) are of the molecules' van der Waals spheres, seen from straight above. The spacing is the mean distance to the nearest molecule's foot. Charges are Bader's, for each molecule's largest fragment. All but the energies are r²SCAN+rVV10's.", "in_order": [{"molecules": 0, "per_nm2": 0.0, "protons_on_the_face": {"O–H": 8}, "dipole_e_Å": -0.24, "levels_from_the_vacuum_eV": {"highest_filled": -6.73, "lowest_empty": -2.13}}, {"molecules": 1, "per_nm2": 0.9, "energy_of_adding_eV": {"r²SCAN+rVV10": -0.21, "rev-vdW-DF2": -0.21, "optB88-vdW": -0.29, "HSE06-D3(BJ)": -0.25, "ωB97M-V": -0.25}, "bonds_to_the_face": {"O–Al": {"for_each_molecule": 2.0, "mean_Å": 1.86}}, "heights_Å": [1.9], "spacing_Å": 10.4, "hidden_share": 0.17, "widest_opening_Å": 9.8, "charge_e": -0.87, "protons_on_the_face": {"O–H": 7}, "dipole_e_Å": -0.18, "levels_from_the_vacuum_eV": {"highest_filled": -6.64, "lowest_empty": -2.03}}, {"molecules": 2, "per_nm2": 1.8, "bonds_to_the_face": {"O–Al": {"for_each_molecule": 1.5, "mean_Å": 1.81}}, "heights_Å": [1.9, 1.9], "spacing_Å": 2.6, "hidden_share": 0.35, "widest_opening_Å": 6.5, "charge_e": -0.86, "protons_on_the_face": {"O–H": 6}, "dipole_e_Å": -0.18, "levels_from_the_vacuum_eV": {"highest_filled": -5.93, "lowest_empty": -2.01}}, {"molecules": 3, "per_nm2": 2.7, "bonds_to_the_face": {"O–Al": {"for_each_molecule": 1.3, "mean_Å": 1.8}}, "hydrogen_bonds": {"the face's O–H to its O": {"for_each_molecule": 0.7, "mean_Å": 2.08}}, "heights_Å": [1.9, 1.9, 2.2], "spacing_Å": 3.6, "hidden_share": 0.51, "widest_opening_Å": 5.3, "charge_e": -0.86, "protons_on_the_face": {"O–H": 5}, "dipole_e_Å": -0.16, "levels_from_the_vacuum_eV": {"highest_filled": -5.92, "lowest_empty": -1.98}}, {"molecules": 4, "per_nm2": 3.6, "bonds_to_the_face": {"O–Al": {"for_each_molecule": 1.2, "mean_Å": 1.79}}, "hydrogen_bonds": {"the face's O–H to its O": {"for_each_molecule": 0.5, "mean_Å": 1.87}}, "heights_Å": [1.9, 2.0, 2.9, 3.1], "spacing_Å": 3.3, "hidden_share": 0.62, "widest_opening_Å": 4.3, "charge_e": -0.85, "protons_on_the_face": {"O–H": 4}, "dipole_e_Å": -0.22, "levels_from_the_vacuum_eV": {"highest_filled": -5.99, "lowest_empty": -2.06}}, {"molecules": 5, "per_nm2": 4.5, "bonds_to_the_face": {"O–Al": {"for_each_molecule": 1.4, "mean_Å": 1.8}}, "hydrogen_bonds": {"the face's O–H to its O": {"for_each_molecule": 0.2, "mean_Å": 1.86}}, "heights_Å": [1.9, 1.9, 2.3, 2.3, 3.3], "spacing_Å": 3.2, "hidden_share": 0.8, "widest_opening_Å": 2.1, "charge_e": -0.86, "protons_on_the_face": {"O–H": 3}, "dipole_e_Å": -0.15, "levels_from_the_vacuum_eV": {"highest_filled": -5.86, "lowest_empty": -1.94}}, {"molecules": 6, "per_nm2": 5.4, "is": "the full layer", "bonds_to_the_face": {"O–Al": {"for_each_molecule": 1.5, "mean_Å": 1.82}}, "hydrogen_bonds": {"the face's O–H to its O": {"for_each_molecule": 0.3, "mean_Å": 2.09}}, "heights_Å": [1.5, 1.8, 2.3, 2.7, 3.1, 3.7], "spacing_Å": 3.2, "hidden_share": 0.85, "widest_opening_Å": 1.3, "charge_e": -0.87, "protons_on_the_face": {"O–H": 2}, "dipole_e_Å": -0.06, "levels_from_the_vacuum_eV": {"highest_filled": -5.67, "lowest_empty": -1.81}}, {"molecules": 7, "per_nm2": 6.3, "is": "one more than the full layer", "bonds_to_the_face": {"O–Al": {"for_each_molecule": 1.6, "mean_Å": 1.84}}, "hydrogen_bonds": {"the face's O–H to its O": {"for_each_molecule": 0.1, "mean_Å": 2.1}}, "heights_Å": [0.8, 1.5, 2.2, 2.3, 2.6, 3.2, 3.8], "spacing_Å": 2.7, "hidden_share": 0.91, "widest_opening_Å": 1.2, "charge_e": -0.87, "protons_on_the_face": {"O–H": 1}, "dipole_e_Å": -0.06, "levels_from_the_vacuum_eV": {"highest_filled": -5.63, "lowest_empty": -1.79}}]}, "full_layer": {"criterion": "By our own criterion the layer is full once further molecules would each gain over 0.6 eV less than the first, on average. That includes 0.1 eV, as its first molecule lies deeper than in the separate calculation on the clean face. The rest is the least limit that we use.", "molecules": 6, "per_nm2": 5.4, "count_by_each_method_among_the_listed_coverages": {"r²SCAN+rVV10": 6, "rev-vdW-DF2": 6, "optB88-vdW": 6, "HSE06-D3(BJ)": 6, "ωB97M-V": 7}}, "values": [{"quantity": "the energy of adding the first molecule", "eV": {"r²SCAN+rVV10": -0.21, "rev-vdW-DF2": -0.21, "optB88-vdW": -0.29, "HSE06-D3(BJ)": -0.25, "ωB97M-V": -0.25}, "agreement": "The slab's 5 methods with dispersion agree on the sign, and span 0.08 eV, or 38% of r²SCAN+rVV10's value."}, {"quantity": "the mean energy of adding a molecule, up to the full layer", "eV": {"r²SCAN+rVV10": -0.06, "rev-vdW-DF2": -0.05, "optB88-vdW": -0.14, "HSE06-D3(BJ)": -0.1, "ωB97M-V": -0.12}, "agreement": "The slab's 5 methods with dispersion agree on the sign, and span 0.09 eV, or 150% of r²SCAN+rVV10's value."}], "structure": {"about": "The full layer as r²SCAN+rVV10 relaxed it, in Å, without the hydrogens on carbon. The vacuum lies along +z.", "cell_in_the_plane": [[10.36, 0.0], [-0.07, 10.7]], "molecules": ["C 5.77 1.18 17.83; C 6.63 2.26 17.22; O 7.57 1.72 16.28", "C 10.97 2.37 19.43; C 9.77 2.59 18.54; O 10.15 2.61 17.19", "C 9.22 9.63 19.31; C 9.51 9.85 17.84; O 8.34 9.70 17.07", "C 3.91 8.92 18.87; C 4.10 8.37 17.47; O 2.94 8.58 16.70", "C 8.03 6.19 18.08; C 9.27 6.35 17.23; O 8.87 6.72 15.91", "C 3.22 4.50 17.27; C 2.72 3.43 16.33; O 2.92 3.84 14.93"], "atoms_of_the_face_that_they_are_bonded_to": "Al 3.50 2.57 13.78; Al 2.84 8.38 14.92; Al 9.22 2.54 15.72; Al 2.29 5.42 14.33; Al 7.97 10.74 15.76; Al 9.98 7.07 14.46; Al 7.64 5.64 15.04"}, "run_times": ["search for a layer's packing with the learned potential PET-MAD and D3(BJ), 9 runs (119 to 183 atoms): 3 to 806 s each on 32 vCPUs (AMD EPYC, Intel Xeon).", "r²SCAN+rVV10 relaxation, with the learned potential PET-MAD choosing the steps, 4 runs (111 to 147 atoms): 24 to 117 s each on 16 vCPUs (AMD EPYC).", "r²SCAN+rVV10 single point, with a search for lower electronic states, 12 runs (111 to 159 atoms): 44 to 73 s each on 16 vCPUs (AMD EPYC).", "anneals by molecular dynamics, and relaxations with a learned potential, and not DFT, 8 runs (117 to 159 atoms): 122 to 167 s each on one shared H100.", "r²SCAN+rVV10 start of a relaxation, with the learned potential PET-MAD choosing the steps, 40 runs (117 to 159 atoms): 30 to 135 s each on 16 vCPUs (AMD EPYC).", "r²SCAN+rVV10 relaxation of a molecule in the DFT code, with the learned potential PET-MAD choosing the steps, 2 runs (3 to 9 atoms): 18 to 31 s each on 8 vCPUs (AMD EPYC).", "r²SCAN+rVV10 single point of a molecule in the DFT code, with a search for lower electronic states, 2 runs (3 to 9 atoms): 15 to 17 s each on 8 vCPUs (AMD EPYC).", "search for a layer's weakest molecule with the learned potential PET-MAD and D3(BJ), 2 runs (159 to 167 atoms): 151 to 252 s each on 16 vCPUs (AMD EPYC).", "rev-vdW-DF2 single point, with a search for lower electronic states, 9 runs (111 to 153 atoms): 30 to 60 s each on 16 vCPUs (AMD EPYC).", "optB88-vdW single point, with a search for lower electronic states, 9 runs (111 to 153 atoms): 28 to 59 s each on 16 vCPUs (AMD EPYC).", "HSE06-D3(BJ) single point, with a search for lower electronic states, 8 runs (111 to 153 atoms): 13 to 22 s each on one H200.", "ωB97M-V single point, with a search for lower electronic states, 8 runs (111 to 153 atoms): 21 to 30 s each on one H200.", "ωB97M-V single point, with a search for lower electronic states (141 atoms): 25 s on one H100.", "HSE06-D3(BJ) single point, with a search for lower electronic states (147 atoms): 15 s on one H100.", "rev-vdW-DF2 single point of a molecule in the DFT code, with a search for lower electronic states, 2 runs (3 to 9 atoms): 14 to 20 s each on 8 vCPUs (AMD EPYC).", "optB88-vdW single point of a molecule in the DFT code, with a search for lower electronic states, 2 runs (3 to 9 atoms): 14 to 19 s each on 8 vCPUs (AMD EPYC).", "HSE06-D3(BJ) single point of a molecule in the DFT code, with a search for lower electronic states, 2 runs (3 to 9 atoms): 16 to 17 s each on 8 vCPUs (AMD EPYC).", "ωB97M-V single point of a molecule in the DFT code, with a search for lower electronic states, 2 runs (3 to 9 atoms): 41 to 52 s each on 8 vCPUs (AMD EPYC)."]}